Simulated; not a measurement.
{"formula": "Ba2CdRuO6", "space_group": "C2/m", "property": "plasma frequency and Fermi velocity", "method": {"name": "r²SCAN", "program": "The DFT code and BoltzTraP2 26.3.1", "known_error": "In our tests on 28 metals, its plasma frequencies missed the measured ones by 13% in the median and were mostly too high, most of all in the magnets Fe and FeSn, at 1.7 and 2.6 times the measured."}, "notes": ["BoltzTraP2 interpolated the bands from 366 irreducible k-points. The sums over the Fermi surface are at 300 K, without spin–orbit coupling. The plasma frequency is Drude's, unscreened. All electrons are taken to have one mean free path λ, which isn't calculated. Correlations that make electrons heavier are left out.", "These are the figures of the magnetic order that is given, and can change much with that order.", "The remaining notes are on the crystal's structure and ground state.", "Without a U, r²SCAN can turn an insulating oxide or halide with moments into a metal.", "r²SCAN can give a metal moments that are too large, or that the real one lacks, and can choose the wrong order."], "caution": "The crystal's structure or ground state is in some doubt; see the notes after the results.", "values": {"plasma_frequency_eV": 1.1, "rms_fermi_velocity_1e5_m_per_s": 0.86, "resistivity_times_mean_free_path_1e-16_ohm_m2": 40.0, "lowest_plasma_frequency_eV": 1.07, "highest_plasma_frequency_eV": 1.12, "resistivity_times_mean_free_path_along_best_axis_1e-16_ohm_m2": 39.3, "resistivity_times_mean_free_path_along_worst_axis_1e-16_ohm_m2": 41.4, "spin_polarisation_of_current_percent": 100}, "structure": {"cell": {"a": 10.166, "b": 5.866, "c": 5.889, "beta": 125.35}, "sites": [["Ba", "4i", 0.25, 0, 0.7496], ["Cd", "2a", 0, 0, 0], ["Ru", "2d", 0, 0.5, 0.5], ["O", "4i", 0.2699, 0, 0.2426], ["O", "8j", 0.014, 0.2693, 0.2843]], "relaxed_in": "r²SCAN", "starting_structure": "a calculated one from the Alexandria database"}, "ground_state": {"method": "r²SCAN", "program": "dft", "energy_above_hull_meV_per_atom": 6, "magnetic_order": "ferromagnetic"}, "notes_on_the_results": {"notes": ["The plasma frequency is 1.12 eV along b, 1.10 at 10° from the normal to the ab plane and 1.07 at 10° from a, with a root mean square of 1.10.", "The resistivity times λ is 39.3 × 10⁻¹⁶ Ω m² along b, 39.4 at 13° from the normal to the ab plane and 41.4 at 13° from a, with a harmonic mean of 40.0.", "The mean plasma frequency is 1.10 eV for the majority spin and 0.00 eV for the minority spin, which add in squares. In these sums the two spins have 0.89 and 0.00 states per eV and atom. With one relaxation time, the current's spin polarisation is 100%, in favour of the majority spin.", "The remaining notes are on the crystal's structure and ground state.", "The ground state leaves out spin–orbit coupling, which is strong on Ru, and can change or remove the moments, and with them the order and any gap."]}, "run_times": {"this_property": ["r²SCAN single point with band energies, 3 runs (10 atoms, 576 k-points, spin-polarised): from 25 s (bands at 150 k-points) to 32 s (bands at 320 k-points) on 16 vCPUs (Intel Xeon), summing to 83 s.", "BoltzTraP2, band interpolation and Boltzmann transport, 2 runs (10 atoms, 3 bands): 3 s (150 irreducible k-points) and 3 s (366 irreducible k-points) on 4 vCPUs (Intel Xeon).", "Together these used 23 vCPU-minutes."]}}